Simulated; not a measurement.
{"material": "amorphous Si₅₀Ba₃₉La₁₁ oxide", "family": "silicate glasses and oxynitrides", "design": {"base": "Si", "second": "Ba", "second_percent": 39, "third": "La", "third_percent": 11, "fourth": null, "fourth_percent": 0, "nitrogen": 0}, "nominal_atomic_percent": {"Ba": 15.26, "La": 4.31, "O": 60.86, "Si": 19.57}, "method": "One cell of this glass, which learned potentials quenched from the melt and DFT then relaxed. One cell's values scatter about the glass's. Springs kept the hot anions from pairing. So fast a quench leaves more disorder than a real glass has, and the composition may really crystallise or unmix. VASP then calculated the cells in r²SCAN+rVV10 at one k-point, without spin. A cell counts as relaxed if no force is over 0.15 eV/Å. A learned potential proposes how the ions follow a strain or a field, and directions in which it slides are pinned. That can leave one cell's modulus a fifth too high. The moduli are Voigt's averages, an upper bound. Neighbours are counted within 1.32 times the cation's usual distance to its three nearest anions, and their means are over the cations. The mean bond length averages each kind of bond's median. The formation energy is from the elements' crystals and molecules, whose runs had their own cutoff and k-meshes, with no correction. The electrons' responses are plain r²SCAN's. The spectrum is of independent electrons on a finer mesh, with the empty bands raised by HSE06's shift. Tauc's line is fitted where α is 30,000 to 200,000 per cm, and no gap is given where it ends well below the cells' lowest transitions. The index is at 633 nm, from ε∞ in a finite field, with that spectrum's dispersion.", "check_against_measurements": {"summary": "Against measurements on dense films and bulk glasses of oxides and oxynitrides, this method's mean error, and its root-mean-square error in a change, were: density 1% low and 5% (45 cases); Young's modulus 18% low and 21% (29 cases); index 1% high and 3% (34 cases); dielectric constant κ 3% low and 37% (76 cases); Tauc gap 13% low and 23% (31 cases, and 1 with no value). Over amorphous materials of all sorts, they were 1% high and 2% for 50 bond lengths, and 1% high and 13% for 53 coordination numbers. No formation energy or thermal conductivity was compared.", "properties": {"density": {"bar": "met", "least_change_taken_as_resolved": "12%"}, "Young's modulus": {"bar": "missed, with an error in a change of 21% (23% among films), against a bar of 11% and 64% for predicting no change", "least_change_taken_as_resolved": "26%"}, "refractive index": {"bar": "missed, with an error in a change of 4.1% among films, against a bar of 3.5% and 19% for predicting no change", "least_change_taken_as_resolved": "7%"}, "dielectric constant κ": {"bar": "missed, with an error in a change of 37% (45% among films), against a bar of 15% and 90% for predicting no change", "least_change_taken_as_resolved": "45%"}, "Tauc gap": {"bar": "missed, with an error in a change of 23%, against a bar of 9% and 39% for predicting no change", "least_change_taken_as_resolved": "26%"}, "mean bond length": {"bar": "missed, with an error in a change of 2.7% among films, against a bar of 2% and 22% for predicting no change", "least_change_taken_as_resolved": "4%"}, "mean coordination number": {"bar": "missed, with an error in a change of 13% (15% among films), against a bar of 10% and 69% for predicting no change", "least_change_taken_as_resolved": "17%"}}}, "atoms_in_the_cell": {"Ba": 15, "La": 4, "O": 59, "Si": 19}, "density_g_per_cm3": 4.463, "youngs_modulus_gpa": 62.482, "mean_coordination": 5.974, "mean_bond_length_angstrom": 2.377, "formation_energy_ev_per_atom": -3.272, "bulk_modulus_gpa": 51.613, "shear_modulus_gpa": 24.064, "failures": [], "structure_from_the_learned_potential": {"cubic_cell_side_angstrom": 11.601, "positions_angstrom": {"Ba": [[6.212, 6.419, 1.368], [1.782, 7.668, 1.371], [7.91, 8.599, 9.915], [11.297, 3.489, 7.489], [7.345, 10.245, 1.885], [6.654, 4.812, 5.885], [4.36, 3.747, 9.083], [2.162, 0.053, 8.187], [9.904, 1.38, 10.527], [10.214, 5.583, 10.973], [0.819, 11.384, 4.029], [3.119, 0.027, 1.047], [2.382, 6.823, 9.344], [11.559, 3.834, 2.42], [2.829, 6.19, 5.235]], "La": [[5.123, 0.624, 4.728], [7.08, 1.402, 7.938], [6.613, 2.53, 1.265], [11.124, 8.442, 6.763]], "O": [[9.134, 8.228, 3.17], [3.186, 8.665, 11.125], [5.104, 1.316, 9.374], [7.15, 11.28, 9.7], [1.063, 4.559, 9.597], [11.44, 6.054, 5.66], [9.227, 0.366, 5.09], [2.714, 4.289, 6.999], [7.252, 0.903, 3.3], [9.375, 3.714, 9.29], [0.967, 1.902, 9.557], [4.111, 8.668, 4.878], [5.914, 8.806, 0.097], [9.205, 2.672, 3.9], [1.821, 1.866, 2.899], [9.211, 4.694, 6.397], [7.177, 2.052, 5.61], [7.497, 9.21, 4.867], [5.007, 10.407, 3.085], [9.5, 5.209, 3.854], [11.187, 10.784, 6.356], [0.857, 9.23, 8.665], [6.592, 8.575, 7.302], [7.451, 2.698, 10.648], [5.806, 0.502, 0.323], [6.989, 4.05, 3.284], [10.952, 6.515, 1.868], [7.581, 5.448, 10.343], [4.247, 7.721, 2.51], [8.772, 10.076, 6.962], [3.102, 3.515, 4.577], [10.784, 9.996, 10.68], [8.817, 7.707, 0.659], [10.218, 8.041, 8.897], [4.984, 4.003, 0.504], [1.746, 8.55, 5.964], [10.937, 9.103, 1.625], [9.528, 0.94, 7.695], [6.826, 3.752, 8.338], [2.856, 4.175, 2.129], [2.641, 3.114, 11.27], [3.089, 5.737, 11.575], [8.96, 3.892, 1.586], [0.408, 7.599, 10.752], [9.505, 11.282, 0.927], [3.015, 10.967, 5.694], [2.527, 9.708, 2.93], [6.958, 6.779, 3.949], [5.113, 8.044, 9.377], [4.451, 2.021, 2.774], [4.579, 10.572, 10.195], [3.901, 9.142, 7.401], [11.581, 3.258, 0.037], [4.277, 2.158, 6.53], [1.58, 1.956, 6.225], [9.102, 7.211, 5.552], [0.605, 11.282, 1.0], [6.372, 11.083, 6.41], [4.721, 6.6, 7.174]], "Si": [[3.405, 4.302, 0.56], [9.88, 5.712, 5.39], [7.81, 3.998, 9.67], [4.019, 9.119, 3.26], [7.253, 9.762, 6.372], [8.104, 7.772, 4.342], [2.872, 2.909, 6.154], [8.197, 1.506, 4.472], [1.128, 3.216, 10.498], [5.732, 0.161, 10.337], [3.133, 9.393, 5.956], [11.408, 8.741, 9.808], [9.958, 7.773, 1.799], [3.089, 2.824, 3.084], [9.726, 11.426, 6.567], [8.58, 4.034, 3.136], [10.87, 10.47, 0.702], [5.082, 8.047, 7.736], [4.669, 9.003, 10.703]]}}, "structure_relaxed_by_dft": {"cubic_cell_side_angstrom": 11.505, "positions_angstrom": {"Ba": [[6.221, 6.329, 1.287], [1.799, 7.54, 1.381], [7.877, 8.562, 9.845], [11.21, 3.398, 7.426], [7.276, 10.086, 1.92], [6.571, 4.816, 5.802], [4.275, 3.762, 8.97], [2.296, 0.048, 8.169], [9.838, 1.38, 10.461], [10.149, 5.549, 10.895], [0.783, 11.299, 4.008], [3.069, 11.488, 0.992], [2.325, 6.807, 9.205], [11.465, 3.781, 2.435], [2.744, 6.115, 5.105]], "La": [[5.054, 0.631, 4.685], [7.03, 1.464, 7.883], [6.561, 2.455, 1.231], [11.016, 8.371, 6.7]], "O": [[9.189, 8.185, 3.265], [3.121, 8.649, 11.05], [5.042, 1.323, 9.298], [7.118, 11.2, 9.587], [1.072, 4.53, 9.515], [11.345, 6.002, 5.598], [9.159, 0.374, 5.063], [2.598, 4.248, 6.903], [7.184, 0.866, 3.273], [9.293, 3.724, 9.211], [0.975, 1.87, 9.476], [4.092, 8.556, 4.849], [5.87, 8.751, 0.093], [9.137, 2.647, 3.812], [1.805, 1.856, 2.847], [9.138, 4.562, 6.328], [7.112, 2.072, 5.551], [7.44, 9.159, 4.85], [4.95, 10.33, 3.077], [9.392, 5.19, 3.814], [11.11, 10.698, 6.321], [0.858, 9.19, 8.624], [6.535, 8.49, 7.267], [7.368, 2.669, 10.509], [5.758, 0.437, 0.318], [6.901, 4.012, 3.227], [10.912, 6.45, 1.909], [7.507, 5.449, 10.303], [4.239, 7.637, 2.469], [8.693, 10.012, 6.958], [3.156, 3.451, 4.524], [10.594, 9.897, 10.599], [8.754, 7.662, 0.743], [10.157, 7.918, 8.827], [4.98, 3.967, 0.485], [1.724, 8.442, 5.929], [10.898, 9.054, 1.644], [9.466, 0.975, 7.659], [6.743, 3.807, 8.258], [2.847, 4.187, 2.105], [2.638, 3.076, 11.187], [3.108, 5.705, 11.401], [8.882, 3.898, 1.52], [0.411, 7.555, 10.71], [9.379, 11.204, 0.966], [2.999, 10.868, 5.634], [2.481, 9.597, 2.922], [6.92, 6.762, 3.845], [5.039, 7.906, 9.323], [4.427, 1.985, 2.673], [4.546, 10.464, 10.029], [3.864, 9.061, 7.366], [11.488, 3.239, 0.051], [4.209, 2.123, 6.548], [1.538, 1.896, 6.078], [8.962, 7.1, 5.592], [0.565, 11.266, 0.913], [6.285, 11.015, 6.39], [4.647, 6.507, 7.097]], "Si": [[3.407, 4.286, 0.532], [9.785, 5.631, 5.362], [7.728, 4.013, 9.593], [3.986, 9.023, 3.236], [7.18, 9.7, 6.356], [8.057, 7.72, 4.338], [2.824, 2.863, 6.085], [8.133, 1.5, 4.424], [1.133, 3.184, 10.417], [5.691, 0.148, 10.226], [3.106, 9.294, 5.912], [11.306, 8.677, 9.748], [9.928, 7.721, 1.852], [3.084, 2.802, 3.016], [9.658, 11.347, 6.545], [8.491, 4.021, 3.071], [10.749, 10.403, 0.707], [5.029, 7.942, 7.683], [4.617, 8.916, 10.611]]}}, "run_times": ["melt and quench on the learned potential PET-MAD-S 1.6 (with VASP's single points, to correct its pressure), 6 runs (97 to 102 atoms): 2,883 to 3,475 s each on 4 vCPUs (Intel Xeon).", "r²SCAN+rVV10 relaxation in VASP, 6 runs (97 to 102 atoms): 587 to 2,391 s each on 16 vCPUs (AMD EPYC, Intel Xeon).", "r²SCAN response to a field in VASP, 4 runs (97 to 100 atoms): 1,187 to 1,472 s each on 16 vCPUs (AMD EPYC, Intel Xeon).", "r²SCAN+rVV10 force constants in VASP, 4 runs (97 to 100 atoms): 549 to 1,404 s each on 16 vCPUs (AMD EPYC, Intel Xeon).", "r²SCAN+rVV10 elastic constants in VASP, 5 runs (97 to 102 atoms): 1,014 to 1,739 s each on 16 vCPUs (AMD EPYC, Intel Xeon).", "HSE06 levels in VASP, 4 runs (97 to 100 atoms): 172 to 340 s each on 16 vCPUs (AMD EPYC, Intel Xeon).", "r²SCAN optical spectrum in VASP, 4 runs (97 to 100 atoms): 621 to 1,040 s each on 16 vCPUs (AMD EPYC).", "r²SCAN+rVV10 elastic constants in VASP, with no result: 1,063 s on 16 vCPUs (AMD EPYC)."]}